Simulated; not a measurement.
{"formula": "Ba8ZrTi7O24", "space_group": "I4mm", "property": "infrared spectrum", "method": {"name": "r²SCAN, from the harmonic vibrations at Γ and the Born charges", "program": "dft", "known_error": "In our tests of r²SCAN on 200 measured infrared and Raman lines of 41 crystals, half of the frequencies were within 1.6% and nine in ten within 7%, soft ones worst, but no intensity was compared with a measurement."}, "notes": ["By symmetry, the optical modes are 14B1 + 8B2, seen in Raman spectra alone; 23A1 + 33E, seen in both Raman and infrared spectra; and 6A2, seen in neither.", "Only a few kinds of bond are examined in naming a mode's motion, so it may also stretch others.", "The lines are at their harmonic, transverse frequencies, and a negative one is imaginary. Stability away from Γ wasn't calculated. Intensities are areas, averaged over directions and for a mole of the formula as it's written. A relative one has the largest as 100, and is null where symmetry forbids the line. Brackets give the direction of the field that is absorbed. Only the main shares of the kinetic energy are given.", "The remaining notes are on the crystal's structure and ground state.", "The gap in r²SCAN is typically 20 to 30% too narrow, by our tests."], "caution": "Some of these results are doubtful; see the notes after them.", "structure": {"cell": {"a": 8.01, "c": 16.438}, "sites": [["Ba", "8c", 0.2455, 0.2455, 0], ["Ba", "8c", 0.2481, 0.2481, 0.2528], ["Zr", "2a", 0, 0, 0.6266], ["Ti", "2a", 0, 0, 0.1312], ["Ti", "2a", 0, 0, 0.3795], ["Ti", "2a", 0, 0, 0.8773], ["Ti", "4b", 0, 0.5, 0.1321], ["Ti", "4b", 0, 0.5, 0.381], ["O", "2a", 0, 0, 0.2433], ["O", "2a", 0, 0, 0.4918], ["O", "2a", 0, 0, 0.7503], ["O", "2a", 0, 0, 0.9914], ["O", "4b", 0, 0.5, 0.2431], ["O", "4b", 0, 0.5, 0.4911], ["O", "8d", 0.2487, 0, 0.1222], ["O", "8d", 0.2489, 0, 0.3712], ["O", "8d", 0.2512, 0, 0.8719], ["O", "8d", 0.2592, 0, 0.6199]], "relaxed_in": "r²SCAN", "starting_structure": "an ordered model of a disordered alloy, made by putting other elements into a structure from the Materials Project or the Crystallography Open Database and relaxing it with the learned potential PET-OMat"}, "values": {"infrared_active_lines": 56, "strongest_line_cm-1": null, "as_calculated_for_the_unstable_structure": {"strongest_line_cm-1": null, "its_intensity_km_per_mol": null, "total_intensity_km_per_mol": 69533, "highest_polar_longitudinal_frequency_cm-1": 801, "lines": [{"frequency_cm-1": -181, "symmetry": "E (⊥ c)", "relative_intensity": 100, "raman_active": true, "kinetic_energy": "Ti 52%, O 48%", "motion": "stretches Ti–O"}, {"frequency_cm-1": -166, "symmetry": "E (⊥ c)", "relative_intensity": 0, "raman_active": true, "kinetic_energy": "Ti 68%, O 32%", "motion": "stretches Ti–O"}, {"frequency_cm-1": -146, "symmetry": "E (⊥ c)", "relative_intensity": 0, "raman_active": true, "kinetic_energy": "Ti 80%, O 20%", "motion": "stretches Ti–O"}, {"frequency_cm-1": 99, "symmetry": "E (⊥ c)", "relative_intensity": 0, "raman_active": true, "kinetic_energy": "Ba 94%"}, {"frequency_cm-1": 99, "symmetry": "B2", "relative_intensity": null, "raman_active": true, "kinetic_energy": "Ba 100%"}, {"frequency_cm-1": 100, "symmetry": "E (⊥ c)", "relative_intensity": 0, "raman_active": true, "kinetic_energy": "Ba 95%"}, {"frequency_cm-1": 103, "symmetry": "A2", "relative_intensity": null, "raman_active": false, "kinetic_energy": "Ba 100%"}, {"frequency_cm-1": 105, "symmetry": "A2", "relative_intensity": null, "raman_active": false, "kinetic_energy": "Ba 100%"}, {"frequency_cm-1": 107, "symmetry": "E (⊥ c)", "relative_intensity": 0, "raman_active": true, "kinetic_energy": "Ba 97%"}, {"frequency_cm-1": 108, "symmetry": "B2", "relative_intensity": null, "raman_active": true, "kinetic_energy": "Ba 100%"}, {"frequency_cm-1": 109, "symmetry": "E (⊥ c)", "relative_intensity": 0, "raman_active": true, "kinetic_energy": "Ba 92%"}, {"frequency_cm-1": 110, "symmetry": "B2", "relative_intensity": null, "raman_active": true, "kinetic_energy": "Ba 100%"}, {"frequency_cm-1": 113, "symmetry": "A1 (∥ c)", "relative_intensity": 0, "raman_active": true, "kinetic_energy": "Ba 75%"}, {"frequency_cm-1": 115, "symmetry": "B1", "relative_intensity": null, "raman_active": true, "kinetic_energy": "Ba 81%"}, {"frequency_cm-1": 117, "symmetry": "B1", "relative_intensity": null, "raman_active": true, "kinetic_energy": "Ba 81%"}, {"frequency_cm-1": 120, "symmetry": "A1 (∥ c)", "relative_intensity": 0, "raman_active": true, "kinetic_energy": "Ba 87%"}, {"frequency_cm-1": 125, "symmetry": "B2", "relative_intensity": null, "raman_active": true, "kinetic_energy": "Ba 100%"}, {"frequency_cm-1": 131, "symmetry": "E (⊥ c)", "relative_intensity": 0, "raman_active": true, "kinetic_energy": "Ba 97%"}, {"frequency_cm-1": 147, "symmetry": "A1 (∥ c)", "relative_intensity": 0, "raman_active": true, "kinetic_energy": "Ba 97%"}, {"frequency_cm-1": 159, "symmetry": "A2", "relative_intensity": null, "raman_active": false, "kinetic_energy": "O 100%"}, {"frequency_cm-1": 161, "symmetry": "A1 (∥ c)", "relative_intensity": 5, "raman_active": true, "kinetic_energy": "Ba 42%, O 36%, Ti 18%"}, {"frequency_cm-1": 162, "symmetry": "E (⊥ c)", "relative_intensity": 0, "raman_active": true, "kinetic_energy": "Zr 43%, Ti 23%, Ba 21%"}, {"frequency_cm-1": 170, "symmetry": "E (⊥ c)", "relative_intensity": 0, "raman_active": true, "kinetic_energy": "O 95%"}, {"frequency_cm-1": 172, "symmetry": "E (⊥ c)", "relative_intensity": 12, "raman_active": true, "kinetic_energy": "O 39%, Ti 31%, Ba 23%"}, {"frequency_cm-1": 192, "symmetry": "B1", "relative_intensity": null, "raman_active": true, "kinetic_energy": "O 47%, Ti 36%, Ba 17%"}, {"frequency_cm-1": 195, "symmetry": "A2", "relative_intensity": null, "raman_active": false, "kinetic_energy": "O 100%"}, {"frequency_cm-1": 197, "symmetry": "A1 (∥ c)", "relative_intensity": 1, "raman_active": true, "kinetic_energy": "Zr 35%, O 26%, Ba 21%"}, {"frequency_cm-1": 198, "symmetry": "E (⊥ c)", "relative_intensity": 3, "raman_active": true, "kinetic_energy": "O 65%, Ti 25%"}, {"frequency_cm-1": 202, "symmetry": "B1", "relative_intensity": null, "raman_active": true, "kinetic_energy": "O 46%, Ti 38%, Ba 16%"}, {"frequency_cm-1": 215, "symmetry": "A1 (∥ c)", "relative_intensity": 2, "raman_active": true, "kinetic_energy": "Ti 52%, O 35%"}, {"frequency_cm-1": 223, "symmetry": "A1 (∥ c)", "relative_intensity": 0, "raman_active": true, "kinetic_energy": "Ti 57%, O 41%"}, {"frequency_cm-1": 225, "symmetry": "A1 (∥ c)", "relative_intensity": 0, "raman_active": true, "kinetic_energy": "O 46%, Ti 40%"}, {"frequency_cm-1": 225, "symmetry": "E (⊥ c)", "relative_intensity": 0, "raman_active": true, "kinetic_energy": "O 89%"}, {"frequency_cm-1": 230, "symmetry": "E (⊥ c)", "relative_intensity": 0, "raman_active": true, "kinetic_energy": "O 91%"}, {"frequency_cm-1": 250, "symmetry": "E (⊥ c)", "relative_intensity": 0, "raman_active": true, "kinetic_energy": "O 85%"}, {"frequency_cm-1": 269, "symmetry": "E (⊥ c)", "relative_intensity": 0, "raman_active": true, "kinetic_energy": "O 73%, Ti 22%"}, {"frequency_cm-1": 270, "symmetry": "A1 (∥ c)", "relative_intensity": 0, "raman_active": true, "kinetic_energy": "Ti 52%, O 40%"}, {"frequency_cm-1": 277, "symmetry": "B1", "relative_intensity": null, "raman_active": true, "kinetic_energy": "O 98%"}, {"frequency_cm-1": 280, "symmetry": "E (⊥ c)", "relative_intensity": 0, "raman_active": true, "kinetic_energy": "O 81%"}, {"frequency_cm-1": 286, "symmetry": "E (⊥ c)", "relative_intensity": 0, "raman_active": true, "kinetic_energy": "O 68%, Ti 30%"}, {"frequency_cm-1": 297, "symmetry": "E (⊥ c)", "relative_intensity": 1, "raman_active": true, "kinetic_energy": "O 92%"}, {"frequency_cm-1": 300, "symmetry": "E (⊥ c)", "relative_intensity": 1, "raman_active": true, "kinetic_energy": "O 94%"}, {"frequency_cm-1": 314, "symmetry": "A1 (∥ c)", "relative_intensity": 13, "raman_active": true, "kinetic_energy": "O 51%, Ti 40%"}, {"frequency_cm-1": 316, "symmetry": "B1", "relative_intensity": null, "raman_active": true, "kinetic_energy": "O 99%"}, {"frequency_cm-1": 320, "symmetry": "B2", "relative_intensity": null, "raman_active": true, "kinetic_energy": "O 100%"}, {"frequency_cm-1": 325, "symmetry": "E (⊥ c)", "relative_intensity": 0, "raman_active": true, "kinetic_energy": "O 98%"}, {"frequency_cm-1": 339, "symmetry": "A1 (∥ c)", "relative_intensity": 12, "raman_active": true, "kinetic_energy": "O 60%, Ti 36%"}, {"frequency_cm-1": 340, "symmetry": "E (⊥ c)", "relative_intensity": 0, "raman_active": true, "kinetic_energy": "O 95%"}, {"frequency_cm-1": 346, "symmetry": "A2", "relative_intensity": null, "raman_active": false, "kinetic_energy": "O 100%"}, {"frequency_cm-1": 346, "symmetry": "A2", "relative_intensity": null, "raman_active": false, "kinetic_energy": "O 100%"}, {"frequency_cm-1": 346, "symmetry": "B2", "relative_intensity": null, "raman_active": true, "kinetic_energy": "O 100%"}, {"frequency_cm-1": 348, "symmetry": "B1", "relative_intensity": null, "raman_active": true, "kinetic_energy": "O 81%, Ti 18%"}, {"frequency_cm-1": 354, "symmetry": "B1", "relative_intensity": null, "raman_active": true, "kinetic_energy": "O 85%"}, {"frequency_cm-1": 357, "symmetry": "B1", "relative_intensity": null, "raman_active": true, "kinetic_energy": "O 95%", "motion": "stretches Ti–O"}, {"frequency_cm-1": 362, "symmetry": "A1 (∥ c)", "relative_intensity": 0, "raman_active": true, "kinetic_energy": "O 73%, Ti 25%"}, {"frequency_cm-1": 386, "symmetry": "E (⊥ c)", "relative_intensity": 0, "raman_active": true, "kinetic_energy": "O 69%, Ti 30%"}, {"frequency_cm-1": 387, "symmetry": "E (⊥ c)", "relative_intensity": 0, "raman_active": true, "kinetic_energy": "Ti 57%, O 41%"}, {"frequency_cm-1": 396, "symmetry": "E (⊥ c)", "relative_intensity": 0, "raman_active": true, "kinetic_energy": "O 71%, Ti 25%"}, {"frequency_cm-1": 410, "symmetry": "E (⊥ c)", "relative_intensity": 0, "raman_active": true, "kinetic_energy": "O 88%"}, {"frequency_cm-1": 420, "symmetry": "E (⊥ c)", "relative_intensity": 0, "raman_active": true, "kinetic_energy": "O 87%"}, {"frequency_cm-1": 423, "symmetry": "B1", "relative_intensity": null, "raman_active": true, "kinetic_energy": "O 96%", "motion": "stretches Ti–O"}, {"frequency_cm-1": 424, "symmetry": "E (⊥ c)", "relative_intensity": 0, "raman_active": true, "kinetic_energy": "O 93%"}, {"frequency_cm-1": 431, "symmetry": "B2", "relative_intensity": null, "raman_active": true, "kinetic_energy": "O 100%"}, {"frequency_cm-1": 437, "symmetry": "E (⊥ c)", "relative_intensity": 0, "raman_active": true, "kinetic_energy": "Ti 61%, O 33%"}, {"frequency_cm-1": 452, "symmetry": "E (⊥ c)", "relative_intensity": 0, "raman_active": true, "kinetic_energy": "O 95%", "motion": "stretches Ti–O"}, {"frequency_cm-1": 466, "symmetry": "A1 (∥ c)", "relative_intensity": 0, "raman_active": true, "kinetic_energy": "O 92%", "motion": "stretches Ti–O"}, {"frequency_cm-1": 469, "symmetry": "B2", "relative_intensity": null, "raman_active": true, "kinetic_energy": "O 100%"}, {"frequency_cm-1": 481, "symmetry": "A1 (∥ c)", "relative_intensity": 1, "raman_active": true, "kinetic_energy": "O 81%, Ti 17%"}, {"frequency_cm-1": 493, "symmetry": "E (⊥ c)", "relative_intensity": 11, "raman_active": true, "kinetic_energy": "O 96%", "motion": "stretches Ti–O"}, {"frequency_cm-1": 494, "symmetry": "A1 (∥ c)", "relative_intensity": 0, "raman_active": true, "kinetic_energy": "O 80%, Ti 20%", "motion": "stretches Ti–O"}, {"frequency_cm-1": 499, "symmetry": "E (⊥ c)", "relative_intensity": 0, "raman_active": true, "kinetic_energy": "O 63%, Ti 32%"}, {"frequency_cm-1": 504, "symmetry": "E (⊥ c)", "relative_intensity": 0, "raman_active": true, "kinetic_energy": "O 59%, Ti 40%"}, {"frequency_cm-1": 524, "symmetry": "A1 (∥ c)", "relative_intensity": 0, "raman_active": true, "kinetic_energy": "O 77%, Ti 23%", "motion": "stretches Ti–O"}, {"frequency_cm-1": 538, "symmetry": "B1", "relative_intensity": null, "raman_active": true, "kinetic_energy": "O 80%, Ti 19%", "motion": "stretches Ti–O"}, {"frequency_cm-1": 547, "symmetry": "A1 (∥ c)", "relative_intensity": 12, "raman_active": true, "kinetic_energy": "O 94%", "motion": "stretches Ti–O"}, {"frequency_cm-1": 562, "symmetry": "A1 (∥ c)", "relative_intensity": 0, "raman_active": true, "kinetic_energy": "O 75%, Ti 24%", "motion": "stretches Ti–O"}, {"frequency_cm-1": 581, "symmetry": "B1", "relative_intensity": null, "raman_active": true, "kinetic_energy": "O 79%, Ti 21%", "motion": "stretches Ti–O"}, {"frequency_cm-1": 699, "symmetry": "A1 (∥ c)", "relative_intensity": 0, "raman_active": true, "kinetic_energy": "O 95%", "motion": "stretches Ti–O"}, {"frequency_cm-1": 703, "symmetry": "A1 (∥ c)", "relative_intensity": 0, "raman_active": true, "kinetic_energy": "O 97%", "motion": "stretches Ti–O"}, {"frequency_cm-1": 722, "symmetry": "B1", "relative_intensity": null, "raman_active": true, "kinetic_energy": "O 91%", "motion": "stretches Ti–O"}, {"frequency_cm-1": 735, "symmetry": "A1 (∥ c)", "relative_intensity": 0, "raman_active": true, "kinetic_energy": "O 96%", "motion": "stretches Ti–O"}, {"frequency_cm-1": 752, "symmetry": "B1", "relative_intensity": null, "raman_active": true, "kinetic_energy": "O 95%", "motion": "stretches Ti–O"}, {"frequency_cm-1": 760, "symmetry": "A1 (∥ c)", "relative_intensity": 0, "raman_active": true, "kinetic_energy": "O 83%, Ti 16%", "motion": "stretches Ti–O"}, {"frequency_cm-1": 801, "symmetry": "A1 (∥ c)", "relative_intensity": 0, "raman_active": true, "kinetic_energy": "O 97%", "motion": "stretches Ti–O"}]}}, "ground_state": {"method": "r²SCAN", "program": "dft", "energy_above_hull_meV_per_atom": 5, "magnetic_order": "none"}, "notes_on_the_results": {"notes": ["The mode at 181i cm⁻¹ would give the strongest line if its frequency were real. No line or strength counts as a value, since the structure is unstable.", "The Born charges, as means over directions and each element's atoms, are 2.75 for Ba, 6.55 for Zr, 6.30 for Ti and −3.03 for O. A line's dipole needn't follow from the mean Born charges, since their principal values run from −5.45 to −1.85 for O.", "An imaginary frequency means that in r²SCAN the crystal would distort along that vibration. Moving the atoms along the vibration at 181i cm⁻¹ would lower the space group to Cm, or further, depending on how its components are combined."]}, "run_times": {"this_property": ["r²SCAN DFPT Γ-point phonons, permittivity and Born charges with their ground state (40 atoms, 32 k-points, further k-points of its own for the field's response): 3.7 min on 16 vCPUs (AMD EPYC)."]}}